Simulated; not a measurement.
{"formula": "CsPu2F6", "space_group": "C2/m", "property": "magnetic ground state among collinear orders", "method": {"name": "r²SCAN", "program": "dft", "known_error": "On compounds of Ce, Yb and the actinides in our tests, it told rightly whether a magnet has a net moment or is an antiferromagnet in 29 of 41, and gave moments to 30 of 43 that have no magnetic order."}, "notes": ["The moments are spins alone, and a site's is that within a sphere whose radius is about 0.4 of its atom's shortest bond.", "The values with spin–orbit coupling rest on a further run, with no atom moved and the spins started along c. All the others leave it out. A small change in an actinide's spin doesn't show that the coupling matters little.", "The polarisation is averaged over about 0.1 eV.", "A partly filled 5f shell has several states in r²SCAN, and a calculation can end in one that is up to 0.1 eV per atom above the lowest, with another gap and another ranking of the magnetic orders. In our tests, r²SCAN's volumes for metals with moments on plutonium ran from 6% too small to 10% too large. An order of the 5f electrons can distort a crystal far more here than it really does: in our tests it strained a cubic one by 3.5%.", "The moments on plutonium are the spins alone, without the orbital moment, which opposes the spin and is usually as large or larger. The real moments on plutonium, and their order, may be quite different, and in many such metals they vanish. With five 5f electrons plutonium's real moment is about 1 μB at most, and with six it is zero, so a larger spin here doesn't mean a larger real moment.", "Without a U, r²SCAN can turn an insulating oxide or halide with moments into a metal.", "r²SCAN can give a metal moments that are too large, or that the real one lacks, and can choose the wrong order."], "caution": "Some of these results are doubtful; see the notes after them.", "structure": {"cell": {"a": 6.594, "b": 11.454, "c": 5.67, "beta": 92.3}, "sites": [["Cs", "2a", 0, 0, 0], ["Pu", "4h", 0, 0.335, 0.5], ["F", "4i", 0.3471, 0, 0.6677], ["F", "8j", 0.1928, 0.2029, 0.2804]], "relaxed_in": "r²SCAN", "starting_structure": "a calculated one from the Alexandria database"}, "values": {"magnetic_order": "ferromagnetic", "kind_of_order_is_decided_in_this_method": false, "net_moment_μB_per_formula_unit": 11.0, "magnetisation_T": 0.6, "site_moments_μB": {"Pu": 4.76}, "spin_polarisation_at_fermi_level_percent": 94, "with_spin_orbit": {"sizes_of_spin_moments_μB": {"Pu": 4.59}, "net_spin_moment_μB_per_formula_unit": 10.7}, "without_it_on_the_same_k_points": {"sizes_of_spin_moments_μB": {"Pu": 4.76}, "net_spin_moment_μB_per_formula_unit": 10.99}, "list_of_orders_from_another_structure_or_filling": [{"order": "parallel spins", "energy_meV_per_magnetic_atom": 0}, {"order": "spins opposed in none of the Pu–Pu pairs at 3.78 Å, none at 3.83 Å and all at 5.67 Å", "energy_meV_per_magnetic_atom": 0.8}, {"order": "spins opposed in none of the Pu–Pu pairs at 3.78 Å, half at 3.83 Å and none at 5.67 Å", "energy_meV_per_magnetic_atom": 1.9}, {"order": "spins opposed in none of the Pu–Pu pairs at 3.78 Å, all at 3.83 Å and none at 5.67 Å", "energy_meV_per_magnetic_atom": 3.9}, {"order": "spins opposed in all of the Pu–Pu pairs at 3.78 Å, none at 3.83 Å and all at 5.67 Å", "energy_meV_per_magnetic_atom": 74}]}, "ground_state": {"method": "r²SCAN", "program": "dft", "energy_above_hull_meV_per_atom": 142}, "notes_on_the_results": {"notes": ["By their coarse meshes of k-points, the list's energies can be several meV off.", "The runs in the list of orders had another structure, spin state or filling of the orbitals than the ground state, so their energies don't measure the coupling of its spins.", "The crystal's relaxation began in space group P-31m with 9 atoms in the primitive cell, and didn't keep that symmetry.", "The magnetic order is undecided, since the lowest states are too close to rank with confidence. One of them has opposed spins and no net moment, and the values are for another.", "This is the lowest state found from 19 collinear starts. The list's distances and energies, per Pu, are from rougher runs with fewer k-points, on one structure close to the final one. With the two compared states relaxed and with the full k-points, the best other state lies 0.9 meV per Pu higher. The list leaves out further states, from +4.2 up.", "The starting structure's symmetry leaves electrons in a partly filled degenerate level, so strains that split it were tried too, and led to this state.", "Parallel spins gain 97 meV per Pu on leaving the crystal's symmetry, under which the electrons share a degenerate level's orbitals equally. That comes from filling some of those orbitals rather than others, together with the distortion, and mostly from the filling if the atoms hardly move.", "Spin–orbit coupling, which the search of orders leaves out, splits an f shell's levels by itself, so the real crystal may gain nothing by distorting.", "The minority spin has a gap of 6.90 eV, with the Fermi level within 0.05 eV of its upper edge. DFT can miss strong correlation in the 5f bands of plutonium, so the real states at the Fermi level may be quite different.", "Spin–orbit coupling takes the ground state's density of states at the Fermi level from 0.18 to 0.34 per eV per atom."]}}